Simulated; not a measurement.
{"formula": "CdZnSeS", "space_group": "R3m", "property": "elastic stiffness", "method": {"name": "r²SCAN, from the stresses under strains of about 1% with the atoms relaxed, at 0 K", "program": "dft", "known_error": "In our tests of r²SCAN on semiconductors and insulators without moments, the bulk modulus was typically 6% from the measured one (167 crystals), and the shear modulus 4%, mostly too high (57)."}, "notes": ["The constants are the independent ones, in Voigt's notation, with x along a and y in the plane of a and b.", "The first three moduli are a polycrystal's, as Hill's means of Reuss's and Voigt's bounds, and they give the sound speeds and the Debye temperature. The hydrostatic bulk modulus is a single crystal's, in the limit of zero pressure. The minimum conductivity is Cahill's estimate of what vibrations alone would carry in the same solid fully disordered, at high temperature, and isn't the crystal's.", "An elastically stable crystal can still have unstable vibrations.", "The remaining notes are on the crystal's structure and ground state.", "The gap in r²SCAN is typically 20 to 30% too narrow, by our tests."], "values": {"bulk_modulus_GPa": 60.2, "shear_modulus_GPa": 21.9, "young_modulus_GPa": 58.6, "poisson_ratio": 0.34, "elastically_stable": true, "elastic_constants_GPa": {"C11": 90.2, "C12": 41.5, "C13": 41.3, "C33": 117, "C44": 18.9, "C14": -8.4}, "density_g_per_cm3": 5.0, "hydrostatic_bulk_modulus_GPa": 59.8, "bulk_modulus_bounds_GPa": [59.8, 60.6], "shear_modulus_bounds_GPa": [19.8, 24.0], "universal_anisotropy_index": 1.1, "bulk_over_shear_modulus": 2.75, "young_moduli_along_x_y_z_GPa": [58.8, 58.8, 90.8], "linear_compressibilities_along_x_y_z_per_TPa": [6.31, 6.31, 4.11], "longitudinal_sound_speed_km_per_s": 4.23, "transverse_sound_speed_km_per_s": 2.09, "mean_sound_speed_km_per_s": 2.35, "debye_temperature_K": 242, "minimum_lattice_thermal_conductivity_W_per_m_K": 0.56}, "structure": {"cell": {"a": 4.045, "c": 20.293}, "sites": [["Cd", "3a", 0, 0, 0], ["Zn", "3a", 0, 0, 0.4908], ["Se", "3a", 0, 0, 0.6111], ["S", "3a", 0, 0, 0.1246]], "relaxed_in": "r²SCAN", "starting_structure": "a calculated one from the Alexandria database"}, "ground_state": {"method": "r²SCAN", "program": "dft", "energy_above_hull_meV_per_atom": 86, "magnetic_order": "none"}, "run_times": {"this_property": ["r²SCAN relaxation in a fixed cell for the elastic constants, 4 runs (4 atoms, 196 k-points, 4 steps): 11 to 19 s each on 4 vCPUs (AMD EPYC), summing to 56 s."]}}